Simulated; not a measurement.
{"title": "The resistivity that dilute F adds to Mo3Si", "method": "Plane-wave PAW DFT in our DFT code, at 570 eV with a Fermi–Dirac smearing of 0.1 eV. In a small cell of 64 sites, r²SCAN relaxed each defect from one or more shaken starts with no symmetry, and the lowest end was searched for lower electronic and magnetic states in each functional but LAK, which is run without spin, and only where r²SCAN finds no moment. A moment that gains under 0.01 eV is dropped. That form, and up to two within 0.2 eV of it, were then relaxed with their symmetry held in a large cell of 216 sites at the crystal's own lattice, which chose between them. The resistivity is that of a lone defect in the infinite metal, to all orders in the large cell's self-consistent potential (on 3×3×3 k-points), and is averaged over its equivalent sites and orientations. One at.% is one defect for each 100 of the crystal's atoms. PBEsol, RPBE and LAK take the same structure, scaled to their own volume of the crystal. It's the cold, dilute limit, with no phonons, clusters or Kondo effect, and with no spin–orbit coupling unless that is named.", "our tests": "In our r²SCAN tests on about ten symmetric defects in six good metals, a denser mesh or a smearing of 0.04 eV changed the resistivity by at most 2%, and a cell of half the size by at most 4% (or 5% for one very weak scatterer). On 28 impurities' places, about twice as many fresh starts of the same kinds found nothing lower by more than about 0.01 eV, but other kinds of start often did. The functionals' spread is no bound on the error. Every guest between the sites also had a separate search, which began with it in a host atom's place. That found a lower form for about one in twelve, all in compounds, and their records give that form or tell of it. About half of all the guests between the sites also had a wider search in VASP, which led to a form lower than ours for about 4% of them, so some of the rest probably have one too. Where H, B, C, N, O, F, P, S, Cl or Ar stands for a host atom, it was also searched from farther off that site. That found a lower form or pair at about one site in five, as their records say. Other guests had that search only in a few roomy hosts. About 600 of the searched sites also had a wider search in VASP, which led to a still lower form or pair at about 4% of them, so some of the rest probably have one too.", "lab check": "This method passed its lab check on elemental metals. The main method differed from the measured residual resistivities of 67 solutes and vacancies, in 12 elemental metals, by 30% on average, where our limit for passing is 35%. The 6 vacancies were off by a factor of 1.6 on average (5 too high), and the 12 solutes in cobalt by a factor of 1.6 on average (11 too low). The worst was a magnetic solute, too low by a factor of 4.9 in r²SCAN, but within a quarter in three other functionals. The main method differed from 6 less certain values, among them Ru's only two, by a factor of 2.3 on average. We found no measurement for Rh, Ir or a compound.", "host": {"formula": "Mo3Si", "structure": "A15", "space group": "Pm-3n (223)", "a, b and c in r²SCAN, Å": [4.884, 4.884, 4.884]}, "defects": [{"defect": "F between the sites", "the added resistivity in the dilute limit, in µΩ·cm per at.%, as a mean over directions": {"r²SCAN": 14.8, "PBEsol": 14.7, "RPBE": 14.9, "LAK": 14.9}, "the methods' range, as % of their mean": 1, "that resistivity from the small cell, in r²SCAN": {"relaxed": 14.6}, "the relaxed defect, in r²SCAN": {"nearest atoms' distances from it, Å (and those of their sites in the perfect crystal)": ["1 Si at 1.76 (1.35)", "1 Mo at 2.09 (1.78)", "2 Mo at 2.09 (1.89)"], "largest move of a host atom, Å": 0.42, "swelling of the crystal at a fixed number of sites, Å³, from the stress": 12.4, "Bader charge, e": -0.95, "host atoms' median Bader charges, e": {"Si": -0.61, "Mo": 0.2}}, "search": {"starts": 5, "of which ended in this form": 3, "next lowest ends, in r²SCAN": [{"eV higher, in the large cell": 0.04, "nearest atoms": {"Si": 1, "Mo": 3}, "shortest distance, Å": 1.75}, {"eV higher, in the small cell": 0.5, "nearest atoms": {"Mo": 4}, "shortest distance, Å": 2.0}]}}, {"defect": "F bound to a vacancy on the Si site", "the added resistivity in the dilute limit, in µΩ·cm per at.%, as a mean over directions": {"r²SCAN": 14.7, "PBEsol": 15.2, "RPBE": 15.2, "LAK": 14.6}, "the methods' range, as % of their mean": 4, "that resistivity from the small cell, in r²SCAN": {"relaxed": 14.7, "with the host's atoms left on their sites": 13.9}, "the relaxed defect, in r²SCAN": {"nearest atoms' distances from it, Å (and those of their sites in the perfect crystal)": ["2 Mo at 2.16 (2.10)", "1 Mo at 2.17 (2.14)"], "largest move of a host atom, Å": 0.06, "distance from the site's middle, Å": 0.85, "swelling of the crystal at a fixed number of sites, Å³, from the stress": 1.3, "Bader charge, e": -0.78, "host atoms' median Bader charges, e": {"Si": -0.61, "Mo": 0.2}}, "search": {"starts": 6, "of which ended in this form": 6}}, {"defect": "F bound to a vacancy on the Mo site", "the added resistivity in the dilute limit, in µΩ·cm per at.%, as a mean over directions": {"r²SCAN": 22.3, "PBEsol": 22.6, "RPBE": 22.8, "LAK": 22.1}, "the methods' range, as % of their mean": 3, "that resistivity from the small cell, in r²SCAN": {"relaxed": 22.3, "with the host's atoms left on their sites": 22.3}, "the relaxed defect, in r²SCAN": {"nearest atoms' distances from it, Å (and those of their sites in the perfect crystal)": ["1 Mo at 2.11 (2.16)", "2 Mo at 2.23 (2.19)", "1 Si at 2.49 (2.33)"], "largest move of a host atom, Å": 0.2, "distance from the site's middle, Å": 0.92, "swelling of the crystal at a fixed number of sites, Å³, from the stress": -0.7, "Bader charge, e": -0.78, "host atoms' median Bader charges, e": {"Si": -0.61, "Mo": 0.2}}, "search": {"starts": 6, "of which ended in this form": 5, "next lowest ends, in r²SCAN": [{"eV higher, in the large cell": 0.09, "nearest atoms": {"Mo": 2}, "shortest distance, Å": 2.19}]}}], "where it sits": {"about": "Each place's energy over the lowest one's, in eV, with any host atom that it replaces returned to the crystal. Vibrations are left out, and this doesn't say how much dissolves. The energies depend on the host's chemical potentials, and are given at the two outer bounds, where one of its own point defects costs nothing. A compound that forms a second phase first can stop an eV or more short of either. A functional is left out if those defects lack it, or if in it they would form by themselves. A place that is lowest at both bounds is lowest at any composition, and otherwise these don't settle it.", "at the bound that is rich in Mo": {"between the sites": {"r²SCAN": 1.6, "PBEsol": 1.55, "RPBE": 1.51}, "bound to a vacancy on the Si site": {"r²SCAN": 0.0, "PBEsol": 0.0, "RPBE": 0.0}, "bound to a vacancy on the Mo site": {"r²SCAN": 0.87, "PBEsol": 0.84, "RPBE": 0.65}}, "at the bound that is rich in Si": {"between the sites": {"r²SCAN": 1.7, "PBEsol": 1.65, "RPBE": 1.73}, "bound to a vacancy on the Si site": {"r²SCAN": 3.03, "PBEsol": 2.89, "RPBE": 2.82}, "bound to a vacancy on the Mo site": {"r²SCAN": 0.0, "PBEsol": 0.0, "RPBE": 0.0}}, "halfway between those": {"between the sites": {"r²SCAN": 1.21, "PBEsol": 1.18, "RPBE": 1.29}, "bound to a vacancy on the Si site": {"r²SCAN": 1.08, "PBEsol": 1.02, "RPBE": 1.09}, "bound to a vacancy on the Mo site": {"r²SCAN": 0.0, "PBEsol": 0.0, "RPBE": 0.0}}}, "series": ["The resistivity of F between the sites in conductors for wiring", "The resistivity of foreign atoms between the sites of Mo3Si", "The resistivity of F in place of an atom in conductors for wiring", "The resistivity of foreign atoms on the Si site of Mo3Si", "The resistivity of foreign atoms on the Mo site of Mo3Si"], "structures, in r²SCAN": {"crystal": {"primitive vectors, Å": [[4.8844, 0.0, 0.0], [0.0, 4.8844, 0.0], [0.0, 0.0, 4.8844]], "atoms, Å": ["Si 0 0 0", "Si 2.4422 2.4422 2.4422", "Mo 2.4422 0 3.6633", "Mo 2.4422 0 1.2211", "Mo 0 1.2211 2.4422", "Mo 0 3.6633 2.4422", "Mo 1.2211 2.4422 0", "Mo 3.6633 2.4422 0"], "supercell, in primitive vectors": [[3, 0, 0], [0, 3, 0], [0, 0, 3]]}, "F between the sites": {"place in the crystal, Å": [0.0, 1.168, 0.667], "nearest atoms, from there": ["F 0 0 0", "Si 0 -1.539 -0.852", "Mo 0 0.036 2.087", "Mo 1.307 1.447 -0.763", "Mo -1.307 1.447 -0.763", "Mo 2.499 -1.209 0.584", "Mo -2.499 -1.209 0.584", "Mo 0 -2.405 1.811", "Mo 0 2.49 1.795", "Mo 0 0.067 -3.13", "Si 2.446 1.268 1.775", "Si -2.446 1.268 1.775", "Mo 2.439 -1.165 -1.873", "Mo -2.439 -1.165 -1.873", "Si 0 3.748 -0.675", "Mo 3.677 1.298 -0.673", "Mo -3.677 1.298 -0.673", "Mo 1.248 -3.696 -0.669", "Mo -1.248 -3.696 -0.669", "Mo 0 -2.412 -3.183", "Mo 0 2.524 -3.148", "Mo 2.459 -1.18 3.02", "Mo -2.459 -1.18 3.02", "Si 2.447 1.284 -3.135", "Si -2.447 1.284 -3.135", "Si 0 -1.214 4.311"]}, "F bound to a vacancy on the Si site": {"place in the crystal, Å": [0.0, 0.0, 0.0], "nearest atoms, from there": ["F 0 0.774 0.35", "Mo 0 -1.198 -2.413", "Mo 1.21 -2.416 0.01", "Mo -1.21 -2.416 0.01", "Mo 2.463 -0.004 -1.216", "Mo -2.463 -0.004 -1.216", "Mo 0 1.187 2.48", "Mo 0 -1.25 2.479", "Mo 0 1.227 -2.493", "Mo 1.275 2.474 -0.016", "Mo -1.275 2.474 -0.016", "Mo 2.501 -0.022 1.228", "Mo -2.501 -0.022 1.228", "Si 2.439 -2.44 -2.436", "Si -2.439 -2.44 -2.436", "Si 2.456 2.438 2.447", "Si 2.446 2.445 -2.45", "Si -2.456 2.438 2.447", "Si -2.446 2.445 -2.45", "Si 2.443 -2.454 2.448", "Si -2.443 -2.454 2.448", "Mo 0 -3.643 -2.44", "Mo 0 3.643 2.454", "Mo 2.451 -0.001 -3.654", "Mo -2.451 -0.001 -3.654", "Mo 3.657 -2.45 0.001", "Mo -3.657 -2.45 0.001"]}, "F bound to a vacancy on the Mo site": {"place in the crystal, Å": [2.442, 0.0, 3.663], "nearest atoms, from there": ["F 0 -0.808 0.435", "Mo 0 -0.034 -2.248", "Mo 0 0.104 2.341", "Si 0 2.377 -1.167", "Si -2.496 0.048 1.221", "Si 2.496 0.048 1.221", "Si 0 -2.539 -1.358", "Mo -2.455 1.202 -1.213", "Mo 2.455 1.202 -1.213", "Mo -1.221 2.464 1.246", "Mo 1.221 2.464 1.246", "Mo -1.245 -2.473 1.234", "Mo 1.245 -2.473 1.234", "Mo -2.489 -1.232 -1.258", "Mo 2.489 -1.232 -1.258", "Si 0 -2.395 3.651", "Si -2.413 -0.007 -3.653", "Si 2.413 -0.007 -3.653", "Si 0 2.436 3.674", "Mo -1.223 2.435 -3.633", "Mo 1.223 2.435 -3.633", "Mo -2.439 3.656 -1.214", "Mo 2.439 3.656 -1.214", "Mo -2.449 -1.213 3.653", "Mo 2.449 -1.213 3.653", "Mo 3.665 -2.436 1.216", "Mo -3.665 -2.436 1.216"]}}, "run_times": ["r²SCAN relaxation of the perfect crystal in our DFT code (8 atoms): 7 s on 8 vCPUs (AMD EPYC).", "r²SCAN relaxations from several starts, without symmetry, in our DFT code, 3 runs (64 to 65 atoms): 869 to 1,846 s each on 16 vCPUs (AMD EPYC 9R45, Intel Xeon 6975P-C).", "r²SCAN relaxation in our DFT code, in which at least one calculation stopped for want of memory, 3 runs: 293 to 1,106 s each on 16 vCPUs (AMD EPYC, Intel Xeon, Intel Xeon 6975P-C).", "r²SCAN relaxation in our DFT code, 3 runs (216 to 217 atoms): 26 to 36 s each on one H100.", "r²SCAN relaxation in our DFT code, 2 runs (216 to 217 atoms): 465 to 827 s each on 16 vCPUs (Intel Xeon 6975P-C).", "r²SCAN search for lower electronic states in our DFT code, 3 runs (64 to 65 atoms): 849 to 2,815 s each on 16 vCPUs (AMD EPYC, Intel Xeon Platinum 8259CL, Intel Xeon Platinum 8488C).", "PBEsol stresses of the perfect crystal, for its volume, in our DFT code (8 atoms): 12 s on 8 vCPUs (AMD EPYC).", "PBEsol search for lower electronic states in our DFT code, 3 runs (64 to 65 atoms): 301 to 767 s each on 16 vCPUs (AMD EPYC, Intel Xeon 6975P-C).", "RPBE stresses of the perfect crystal, for its volume, in our DFT code (8 atoms): 12 s on 8 vCPUs (AMD EPYC).", "RPBE search for lower electronic states in our DFT code, 3 runs (64 to 65 atoms): 292 to 373 s each on 16 vCPUs (AMD EPYC, Intel Xeon, Intel Xeon 6975P-C).", "r²SCAN residual resistivity in our DFT code, in which at least one calculation stopped for want of memory: 600 s on 16 vCPUs (Intel Xeon).", "r²SCAN residual resistivity in our DFT code (217 atoms): 42 s on one H100.", "PBEsol residual resistivity in our DFT code, 3 runs (216 to 217 atoms): 426 to 940 s each on 16 vCPUs (AMD EPYC 9R45, Intel Xeon, Intel Xeon 6975P-C).", "RPBE residual resistivity in our DFT code, in which at least one calculation stopped for want of memory: 412 s on 16 vCPUs (AMD EPYC).", "RPBE residual resistivity in our DFT code (217 atoms): 32 s on one H100.", "LAK stresses of the perfect crystal, for its volume, in our DFT code (8 atoms): 23 s on 8 vCPUs (AMD EPYC).", "LAK residual resistivity in our DFT code, in which at least one calculation stopped for want of memory, 3 runs: 237 to 504 s each on 16 vCPUs (AMD EPYC 9R45, Intel Xeon 6975P-C).", "LAK residual resistivity in our DFT code, 3 runs (216 to 217 atoms): 35 to 38 s each on one H100.", "r²SCAN residual resistivity in our DFT code, 7 runs (64 to 216 atoms): 112 to 2,142 s each on 16 vCPUs (AMD EPYC, Intel Xeon, Intel Xeon 6975P-C).", "r²SCAN single point on the perfect supercell in our DFT code, 2 runs (64 to 216 atoms): 10 to 45 s each on 16 vCPUs (AMD EPYC).", "PBEsol single point on the perfect supercell in our DFT code (216 atoms): 26 s on 16 vCPUs (AMD EPYC).", "RPBE single point on the perfect supercell in our DFT code (216 atoms): 36 s on 16 vCPUs (AMD EPYC).", "r²SCAN stresses of the perfect crystal, for its volume, in our DFT code (8 atoms): 22 s on 8 vCPUs (AMD EPYC).", "RPBE residual resistivity in our DFT code, 2 runs (216 atoms): 548 to 878 s each on 16 vCPUs (AMD EPYC, Intel Xeon 6975P-C)."]}